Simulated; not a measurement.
{"formula": "Mo3S7Cl4", "space_group": "P2_1/c", "property": "band gap", "method": {"name": "HSE06, without phonons or spin–orbit coupling, but for the values that name the coupling", "program": "dft", "known_error": "We have no test on such crystals, and in our tests on other compounds of early transition metals HSE06 was usually wider than the measured gap, mostly an edge of absorption, by 0.4 to 1.0 eV."}, "values": {"band_gap_eV": 2.73, "gap_type": "direct", "valence_top_at": "Γ", "conduction_bottom_at": "Γ", "least_direct_gap_eV": 2.73, "band_gap_with_spin_orbit_eV": 2.72}, "structure": {"cell": {"a": 9.395, "b": 12.113, "c": 13.901, "beta": 123.32}, "sites": [["Mo", "4e", 0.0981, 0.1626, 0.2755], ["Mo", "4e", 0.1413, 0.1163, 0.7818], ["Mo", "4e", 0.3799, 0.2472, 0.2927], ["S", "4e", 0.0914, 0.2158, 0.9083], ["S", "4e", 0.096, 0.2321, 0.6331], ["S", "4e", 0.1226, 0.7047, 0.7528], ["S", "4e", 0.3193, 0.0456, 0.2783], ["S", "4e", 0.3848, 0.1212, 0.4273], ["S", "4e", 0.3997, 0.047, 0.7925], ["S", "4e", 0.436, 0.1193, 0.9356], ["Cl", "4e", 0.0301, 0.0164, 0.3766], ["Cl", "4e", 0.1256, 0.5513, 0.3888], ["Cl", "4e", 0.3121, 0.7154, 0.0931], ["Cl", "4e", 0.4343, 0.2383, 0.1367]], "relaxed_in": "r²SCAN+rVV10", "starting_structure": "a measured one from the Crystallography Open Database"}, "ground_state": {"method": "r²SCAN+rVV10", "program": "dft", "energy_above_hull_meV_per_atom": 0, "band_gap_eV": 1.93, "magnetic_order": "none"}, "notes_on_the_results": {"notes": ["The gap with spin–orbit coupling is HSE06's, less the 0.01 eV that the coupling takes from the gap in r²SCAN on this structure."]}, "run_times": {"this_property": ["HSE06 single point with band energies (56 atoms, 4 k-points, bands at 7 k-points): 58 s on 32 vCPUs (AMD EPYC).", "r²SCAN single point, 2 runs (56 atoms): 12 s (8 k-points) and 26 s (36 k-points) on 16 vCPUs (AMD EPYC).", "r²SCAN single point with band energies, 3 runs (56 atoms, 8 k-points): from 23 s (bands at 15 k-points) to 40 s (bands at 29 k-points) on 16 vCPUs (AMD EPYC), summing to 98 s.", "r²SCAN+SOC single point with band energies (56 atoms, 8 k-points, with a search for the band edges over many further k-points): 85 s on 16 vCPUs (AMD EPYC).", "Together these used 90 vCPU-minutes.", "Of these, the runs added for a study of the band edges with spin–orbit coupling (methods run: r²SCAN, r²SCAN+SOC) used 59 vCPU-minutes.", "A calculation may also rest on runs that weren't added for it."]}}